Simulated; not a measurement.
{"formula": "MgTe2O5", "space_group": "Pbcn", "property": "point defect", "of": {"defect": "Mg vacancy"}, "method": {"name": "r²SCAN supercell at one k-point, searched from several starting structures in PBEsol, corrected for its size, and set against HSE06's band edges", "program": "VASP 6.6.1, with our DFT code for the band edges and the permittivity, and pydefect 0.10.1 for the correction"}, "notes": ["Charges from +2 to −2 were calculated, in a supercell of 128 atoms whose images lie 12.9 Å apart. There, at one mean-value k-point, away from Γ, VASP relaxed 34 defect structures with PBEsol, and then, with r²SCAN, the best at each charge that the defect held. A relaxation stops, often at its first step in the second functional, once it is predicted to gain under 4 meV more in the first or 8 meV in the second, and that gain is counted. One that runs out of steps may have up to 50 meV left. The size correction (after Kumagai and Oba) uses a static permittivity of 8 to 21 by axis.", "At a charge of 0 or above, the vacancy's holes can bond the anions around it in many ways. So further starting structures brought those anions together, or moved one towards the empty site. The most promising new structures, if any, were also relaxed in r²SCAN, and count where it finds them clearly lower. A still lower one isn't ruled out.", "The remaining notes are on the crystal's structure and ground state.", "The gap in r²SCAN is typically 20 to 30% too narrow, by our tests."], "caution": "Some of these results are doubtful; see the notes after them.", "structure": {"cell": {"a": 7.291, "b": 10.697, "c": 5.988}, "sites": [["Mg", "4c", 0, 0.0574, 0.25], ["Te", "8d", 0.1347, 0.3455, 0.009], ["O", "4c", 0, 0.4372, 0.25], ["O", "8d", 0.1485, 0.066, 0.5504], ["O", "8d", 0.1897, 0.2051, 0.1832]], "relaxed_in": "r²SCAN", "starting_structure": "a measured one from the Crystallography Open Database"}, "values": {"host_band_gap_eV": 3.37, "stable_charges": [0, -1, -2], "transition_levels": [{"charges": "0/-1", "above_valence_band_eV": 0.05, "below_conduction_band_eV": 3.32, "kind": "shallow acceptor"}, {"charges": "-1/-2", "above_valence_band_eV": 0.19, "below_conduction_band_eV": 3.18, "kind": "shallow acceptor"}], "formation_energy_with_fermi_level_at_valence_band_top_eV": {"0": 3.71, "-1": 3.76, "-2": 3.95}, "formation_energy_with_fermi_level_in_mid_gap_eV": 0.58, "growth_for_these_energies": {"favours_the_defect": "most", "chemical_potentials_from_elements_at_0_K_eV": {"Mg": -5.46}, "in_equilibrium_with": ["the phases into which the crystal would decompose, in its place", "O₂ gas at 1000 K and 1 bar", "solid TeO₂ from the Materials Project", "solid Mg₂Te₃O₈ from the Materials Project"]}, "opposite_growth": {"chemical_potentials_from_elements_at_0_K_eV": {"Mg": -4.98}, "in_equilibrium_with": ["the phases into which the crystal would decompose, in its place", "elemental Te", "solid TeO₂ from the Materials Project", "solid Mg₂Te₃O₈ from the Materials Project"], "adds_to_formation_energy_eV": 0.49}}, "ground_state": {"method": "r²SCAN", "program": "our DFT code", "energy_above_hull_meV_per_atom": 10, "magnetic_order": "none"}, "notes_on_the_results": {"notes": ["Aligned by the mean electrostatic potential, HSE06's valence-band top lies 0.41 eV below r²SCAN's, and its conduction-band bottom 0.24 eV above r²SCAN's, whose gap is 2.72 eV with the supercell's settings. These values leave out spin–orbit coupling, which narrows the ground state's gap by 0.05 eV. Unless it is said below, a deep level stays put while those edges move, so its depth changes by that edge's shift.", "The level (0/−1) is shallow: no deeper state of its hole was found by a search that began in PBEsol, and a hydrogen-like model with a calculated band mass of 0.65 free-electron masses binds it by roughly 0.048 eV. The level (−1/−2) is shallow: no deeper state of its hole was found by a search that began in PBEsol, and a hydrogen-like model with a calculated band mass of 0.65 free-electron masses binds it by roughly 0.19 eV.", "At a charge of −2, its 6 nearest O (at first 2.08 to 2.14 Å away) move by 0.1 to 0.4 Å outwards.", "At a charge of 0 it or the atoms near it can rearrange, but the best such structure that was found misses being stable by 0.47 eV where it comes nearest: its 6 nearest O (at first 2.08 to 2.14 Å away) move by up to 0.5 Å outwards and 0.2 Å inwards, and two O have formed a bond of 1.48 Å.", "These energies put the crystal 11 meV per atom above its competing phases of other formulas, which is within the functional's error, so it is taken as level with them, which narrows the chemical potentials' range or fixes them.", "With the Fermi level at the valence-band top, the formation energy is 5.12 eV at a charge of +2. By these runs that charge is never stable, and in a larger cell the defect may not keep it.", "O₂ is taken as no richer than at 1000 K and 1 bar, and all else is at 0 K. With the Fermi level less than 1.39 eV below the conduction-band bottom its energy is below zero, so it would form until it had pushed the Fermi level back.", "HSE06 often makes so wide a gap too narrow, by a few tenths of an eV or, in the widest, by over 2 eV, so levels may lie further from one edge or both than is given, and one just inside the true gap may be missed. The edges' error also passes into the formation energies of charged states, and of those with a shallow or localised carrier."], "on_the_method": {"known_error": "This sort of defect wasn't checked systematically, but donors' levels deeper than 0.1 eV were 0.4 eV from measured ones on average, and anion vacancies' 0.6 eV; formation energies were 0.5 eV off for Schottky and Frenkel pairs, nearly all in halides, and a like calculation of neutral oxygen vacancies was 0.8 eV off."}}, "run_times": {"this_property": ["Our DFT code, r²SCAN single point (32 atoms, 24 k-points): 17 s on 4 vCPUs (AMD EPYC).", "Our DFT code, HSE06 single point with band energies (32 atoms, 24 k-points, bands at 1 k-point): 3.0 min on 16 vCPUs (AMD EPYC).", "Our DFT code, r²SCAN single point with band energies (32 atoms, 54 k-points, bands at 4 k-points): 11 s on 16 vCPUs (AMD EPYC).", "Our DFT code, r²SCAN DFPT Γ-point phonons, permittivity and Born charges with their ground state (32 atoms, 36 k-points, further k-points of its own for the field's response): 3.0 min on 16 vCPUs (Intel Xeon).", "pydefect, finite-size charge corrections, 26 runs: 2 to 5 s each on 4 vCPUs, summing to 75 s.", "Its runs, timed or not, include those on the perfect crystal, and any on an element, but not those behind its hull of competing phases."]}}